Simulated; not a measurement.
{"formula": "Na2CeCdO4", "space_group": "P2/m", "property": "effective masses", "method": {"name": "r²SCAN without spin–orbit coupling or phonons, as the bare bands' conductivity masses, averaged over each edge's carriers at 300 K", "program": "The DFT code and BoltzTraP2 26.3.1"}, "notes": ["A carrier's mass is the harmonic mean over directions.", "The distance to the next band is the least at one k-point, among the states within 0.1 eV of the edge.", "A density-of-states mass gives the effective density of states at 300 K, and can lie under the conductivity mass where a band isn't parabolic.", "Values are capped at 50 mₑ. A heavier mass is only rough, and the interpolation's noise can make it far too light.", "Coordinates of k are in the reciprocal axes of the conventional cell.", "The remaining notes are on the crystal's structure and ground state.", "The gap of an oxide of Zn, Cd, In or tetravalent Sn in r²SCAN is often half the real one."], "caution": "Some of these results are doubtful; see the notes after them.", "structure": {"cell": {"a": 5.736, "b": 3.483, "c": 5.85, "beta": 109.12}, "sites": [["Na", "1a", 0, 0, 0], ["Na", "1e", 0.5, 0.5, 0], ["Ce", "1f", 0, 0.5, 0.5], ["Cd", "1g", 0.5, 0, 0.5], ["O", "2m", 0.2229, 0, 0.7239], ["O", "2n", 0.2487, 0.5, 0.2797]], "relaxed_in": "r²SCAN", "starting_structure": "a calculated one from the Alexandria database"}, "values": {"electron_mass_mₑ": 26, "electron_masses_by_direction_mₑ": {"along b": 9.5, "at 2° from a": "over 50", "at 2° from the normal to the ab plane": "over 50"}, "electron_density_of_states_mass_mₑ": 23, "effective_density_of_conduction_states_at_300_K_per_cm3": 2.7e+21, "conduction_bottom_at": "zone-boundary point k = (0, 0, 0.5)", "distance_to_the_next_conduction_band_eV": 0.2, "hole_mass_mₑ": 3.0, "hole_masses_by_direction_mₑ": {"at 6° from [10−1]": 1.6, "along b": 4.4, "at 4° from [101]": 5.7}, "hole_density_of_states_mass_mₑ": 9.3, "effective_density_of_valence_states_at_300_K_per_cm3": 7.1e+20, "valence_top_at": "near k = (0.37, 0.14, −0.62)", "distance_to_the_next_valence_band_eV": 0.0}, "ground_state": {"method": "r²SCAN", "program": "dft", "energy_above_hull_meV_per_atom": 21, "magnetic_order": "none"}, "notes_on_the_results": {"notes": ["Electrons, whose edge lies at the zone-boundary point k = (0, 0, 0.5): 9.46 mₑ along b, 130 at 2° from a and 860 at 2° from the normal to the ab plane, with a harmonic mean of 26.2. Their density-of-states mass, with all bands and valleys, is 22.8 mₑ. At the edge's own wavevector, the next band lies 0.22 eV higher. Among the states within 0.1 eV of the edge, that vertical distance falls to about 0.20 eV.", "HSE06 puts the conduction bottom at zone-boundary point k = (0.5, 0.5, −0.5), so the electrons' masses may differ from these.", "HSE06 puts the valence top at zone-boundary point k = (0.5, 0, −0.5), so the holes' masses may differ from these.", "The gap of these bands, 2.27 eV, is well under HSE06's with spin–orbit coupling, 3.81, so their edges may be other states than the real ones, or have other shapes.", "The conduction band may be cerium's 4f, which r²SCAN misplaces."], "on_the_method": {"known_error": "We have no test on bands as narrow as its electrons', whose masses depend strongly on the functional, and whose real carriers often hop as small polarons."}}, "run_times": {"this_property": ["r²SCAN single point with band energies, 2 runs (8 atoms, 80 k-points): 5 s (bands at 2 k-points) and 31 s (bands at 134 k-points) on 4 vCPUs (Intel Xeon).", "r²SCAN single point with band energies, 4 runs (8 atoms, 80 k-points): from 4 s (bands at 281 k-points) to 8 s (bands at 320 k-points) on 16 vCPUs, summing to 25 s.", "BoltzTraP2, band interpolation and Boltzmann transport (8 atoms, 7 bands, 637 irreducible k-points): 11 s on 4 vCPUs (AMD EPYC).", "Together these used 9.8 vCPU-minutes."]}}